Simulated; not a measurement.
{"formula": "MgAu3Zn2", "space_group": "Cmmm", "property": "electric field gradients and quadrupole couplings", "method": {"name": "r²SCAN", "program": "dft", "known_error": "These runs use's own PAW data, which differ from the ground state's."}, "notes": ["The gradients are for atoms at rest. Vzz is the tensor's principal value of largest size. A coupling is the size of eQVzz/h, for the isotope's tabulated quadrupole moment Q (Stone, IAEA, INDC(NDS)-0833, 2021). A site's number counts its element's sites in the structure's order.", "Spin–orbit coupling is left out, which can move the gradients at and beside Au. In our tests it moved some heavy elements' by next to nothing, and Bi's in Bi₂Se₃ by over half."], "caution": "Some of these results are doubtful; see the notes after them.", "values": {"sites": {"Mg": {"Vzz_1e21_V_per_m2": -0.17, "asymmetry": 0.5, "isotope": "25Mg", "quadrupole_coupling_size_MHz": 0.801, "highest_NQR_line_MHz": 0.23}, "Au1": {"Vzz_1e21_V_per_m2": -3.11, "asymmetry": 0.13, "Vzz_axis": "along a", "isotope": "197Au", "quadrupole_coupling_size_MHz": 41.1, "highest_NQR_line_MHz": 20.6}, "Au2": {"Vzz_1e21_V_per_m2": -3.33, "asymmetry": 0.34, "Vzz_axis": "at 90° to its shortest bond (to Zn)", "isotope": "197Au", "quadrupole_coupling_size_MHz": 44.0, "highest_NQR_line_MHz": 22.4}, "Zn1": {"Vzz_1e21_V_per_m2": -1.16, "asymmetry": 0.34, "isotope": "67Zn", "quadrupole_coupling_size_MHz": 3.43, "highest_NQR_line_MHz": 1.01}, "Zn2": {"Vzz_1e21_V_per_m2": -0.11, "asymmetry": 0.54, "isotope": "67Zn", "quadrupole_coupling_size_MHz": 0.325, "highest_NQR_line_MHz": 0.093}, "Zn3": {"Vzz_1e21_V_per_m2": -0.44, "asymmetry": 0.5, "isotope": "67Zn", "quadrupole_coupling_size_MHz": 1.3, "highest_NQR_line_MHz": 0.372}}}, "structure": {"cell": {"a": 4.532, "b": 13.562, "c": 6.322}, "sites": [["Mg", "4i", 0, 0.1665, 0], ["Au", "4k", 0, 0, 0.2615], ["Au", "8n", 0, 0.3385, 0.2556], ["Zn", "2b", 0.5, 0, 0], ["Zn", "2c", 0.5, 0, 0.5], ["Zn", "4j", 0, 0.173, 0.5]], "relaxed_in": "r²SCAN", "starting_structure": "a calculated one from the Alexandria database"}, "ground_state": {"method": "r²SCAN", "program": "dft", "energy_above_hull_meV_per_atom": 8, "magnetic_order": "none"}, "notes_on_the_results": {"notes": ["At Au1, a coarser mesh of k-points changes the gradient by 19%.", "At Au2, a coarser mesh of k-points changes the gradient by 16%.", "By Löwdin's projections in the DFT code, Au1's d orbitals hold 9.80 electrons, and dxy + dx²−y² − (dxz + dyz)/2 − dz² is +0.01, with z along the axis of Vzz; Au2's d orbitals hold 9.80 electrons, and dxy + dx²−y² − (dxz + dyz)/2 − dz² is +0.01, with z along the axis of Vzz. These counts move charge from anions to cations, so they compare only between sites with like neighbours, and to about 0.03 electron. A positive imbalance makes Vzz more positive, but uneven p orbitals, which aren't counted, often outweigh it.", "The gradient at Au1 and Au2 is less sure than the known error says. Those of linear gold(I) were 11 to 38% too small, and those of square-planar gold(III) up to 1.9 mm/s off, most of all where the measured one is near zero.", "At Mg, Zn1, Zn2 and Zn3, a coarser mesh of k-points may change the gradient by up to a quarter, or by 0.04 × 10²¹ V/m² where it is small."]}, "run_times": {"this_property": ["r²SCAN single point with electric field gradients (12 atoms, 960 k-points): 76 s on 4 vCPUs (Intel Xeon).", "r²SCAN single point with electric field gradients on a coarser k-mesh as a check (12 atoms, 480 k-points): 31 s on 4 vCPUs (Intel Xeon).", "r²SCAN single point (12 atoms, 480 k-points): 29 s on 16 vCPUs (Intel Xeon).", "Together these used 15 vCPU-minutes."]}}